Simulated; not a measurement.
{"formula": "Ac2ONBr", "space_group": "I-4m2", "property": "relaxed structure and formation energy", "method": {"name": "r²SCAN+rVV10", "program": "dft", "known_error": "On compounds with a large volume per atom in our tests, it missed measured formation enthalpies by 0.06 eV per atom and volumes by 1.7% on average."}, "notes": ["A learned potential took the relaxation's first steps, and DFT finished it. No distortion of lower symmetry was looked for, except any that an order of spins or orbitals brings, so the crystal may be unstable against one.", "The values with spin–orbit coupling rest on a further run, with no atom moved. All the others leave it out.", "The hull is built from a list of measured and predicted phases of these elements, in the same method. Most of those were relaxed by a learned potential and then loosely by DFT, which in a few left the potential's cell as it was.", "The formation energy is relative to fcc Ac, O₂ molecules, N₂ molecules and solid Br₂.", "Our list of phases has no other structure of this formula, so none was compared.", "Actinium has no stable isotope, so this crystal is radioactive.", "The gap in r²SCAN+rVV10 is typically 20 to 30% too narrow, by our tests."], "values": {"formation_energy_eV_per_atom": -2.536, "energy_above_hull_meV_per_atom": 15, "cohesive_energy_eV_per_atom": 5.9, "band_gap_eV": 1.3, "gap_is_direct": false, "least_direct_gap_eV": 2.15, "density_g_per_cm3": 7.64, "volume_Å3_per_atom": 24.52, "magnetic_order": "none", "formation_energy_with_spin_orbit_eV_per_atom": -2.532, "band_gap_with_spin_orbit_eV": 1.28, "least_direct_gap_with_spin_orbit_eV": 2.09, "dimensions_of_bonding": 3, "is_polar": false, "nearest_neighbours_Å": {"Ac–N": 2.44, "Ac–O": 2.44, "Ac–Br": 3.72}, "neighbours": {"Ac": "2 O at 2.44 Å, 2 N at 2.44 Å and 4 Br at 3.72 Å [AcO₂N₂Br₄ square antiprism]", "O": "4 Ac at 2.44 Å", "N": "4 Ac at 2.44 Å", "Br": "8 Ac at 3.72 Å"}, "shortest_distances_of_other_pairs_Å": {"Ac–Ac": 3.84}, "lowest_mixture_of_other_formulas": [{"formula": "AcOBr", "space_group": "P4/nmm", "share_of_atoms": 0.6, "formation_energy_eV_per_atom": -3.35, "structure_is_from": "the Materials Project"}, {"formula": "AcN", "space_group": "Fm-3m", "share_of_atoms": 0.4, "formation_energy_eV_per_atom": -1.354, "structure_is_by_analogy": true}], "energy_above_that_mixture_meV_per_atom": 15}, "structure": {"cell": {"a": 4.253, "c": 13.556}, "sites": [["Ac", "4e", 0, 0, 0.3381], ["O", "2c", 0, 0.5, 0.25], ["N", "2d", 0, 0.5, 0.75], ["Br", "2a", 0, 0, 0]], "relaxed_in": "r²SCAN+rVV10", "before_relaxation": {"source": "a calculated one from the Alexandria database", "space_group": "I-4m2", "cell": {"a": 4.292, "c": 14.003}, "sites": [["Ac", "4e", 0, 0, 0.3348], ["O", "2c", 0, 0.5, 0.25], ["N", "2d", 0, 0.5, 0.75], ["Br", "2a", 0, 0, 0]]}}, "notes_on_the_results": {"notes": ["Through its 2 O, 2 N and 4 Br, Ac shares faces with 5 Ac, edges with 8 Ac, and corners with 8 Ac.", "No moments survive from a start with parallel spins.", "The band gap is indirect, from the zone-boundary point k = (0.5, 0.5, 0) to Γ. The least direct gap lies at Γ. Here k is in the reciprocal axes of the conventional cell."]}, "run_times": {"relaxation_and_ground_state": ["The learned potential PET-MAD, first guess at the structure, which DFT may not use (5 atoms): 12 s on 4 vCPUs (AMD EPYC).", "r²SCAN+rVV10 single point, 3 runs (5 atoms): from 9 s (75 k-points) to 28 s (72 k-points, spin-polarised) on 4 vCPUs (AMD EPYC), summing to 50 s.", "r²SCAN+rVV10 relaxation (5 atoms, 72 k-points, 9 steps): 57 s on 4 vCPUs (AMD EPYC).", "r²SCAN+rVV10 single point with band energies, 2 runs (5 atoms, 72 k-points): 12 s (bands at 54 k-points) and 12 s (bands at 7 k-points) on 4 vCPUs.", "r²SCAN+rVV10+SOC single point with band energies (5 atoms, 75 k-points, bands at 9 k-points): 23 s on 4 vCPUs (AMD EPYC).", "Together these used 11 vCPU-minutes."]}}